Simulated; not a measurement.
{"material": "Pd₃B on Ga₂AsSb(110)", "family": "metallic compounds on III–V and II–VI semiconductors", "design": {"semiconductor": "Ga2AsSb", "face": "(110)", "contact": "Pd3B"}, "name": "Pd₃B on Ga₂AsSb(110)", "semiconductor": "Ga2AsSb", "semiconductor_face": "(110)", "contact": "Pd3B", "contact_structure": "relaxed from COD 1511295", "contact_space_group": "Pnma", "spin": "none, so any magnetic order is left out", "terminating_element": null, "segregated_element": null, "method": "Periodic cells of alternating semiconductor and contact, each with two interfaces and its own orientation of the contact, which takes the strain. The learned potential PET-MAD chose each cell's endings and arrangement. Our DFT code then relaxed all but the semiconductor's middle in r²SCAN (PAW, 480 eV). A barrier joins r²SCAN's Fermi level to the bulk's HSE06 band edges through the electrostatic potential in that middle, with spin–orbit coupling in the valence edge. It and the interface energy are means of the cell's two interfaces. The interface energy is against the bulk semiconductor and the strained contact, whose strain energy is the learned potential's, at the chemical potentials given, which are in the middle of any range that is left free, and against the pure element for any added atoms. That with no reservoir has each cell at the potentials that favour it least, of those that the two crystals allow with the difference between the two mixed elements held as given. A relaxation has settled once its forces are under 0.12 eV/Å and the next step promises under 0.03 eV, or once they are under 0.35 eV/Å and two steps have gained under 0.03 eV.", "check_against_measurements": {"summary": "This method failed its comparison with measurements on such contacts. Against 47 published barriers of cleanly laid contacts on III–V crystals, nearly all pure metals and two on an antimony-covered face, it was 0.30 eV off (root mean square), and 0.19 eV too low on average. The difference between two contacts on one crystal was 0.22 eV off, which is worse than the 0.17 eV of predicting none, though the difference between two semiconductors under one metal did beat that. These compounds, the ordered alloys and interface energies are unchecked. So these values are this method's, and aren't known to be a real contact's.", "properties": {}}, "notes": ["arsenic's chemical potential is against its layers as r²SCAN relaxed them, which lie much further apart than in grey arsenic", "every interface is clean and at 0 K; the search lets the outer 3 to 4 Å of each crystal mix, which for a reactive metal can take up most or all of the contact, as that may be only 11 Å thick", "the search is short and can miss the lowest arrangement, and the barriers have no image lowering or band bending", "the k-mesh is shifted to leave out the zone's centre, so states at a band's very edge aren't sampled; a negative barrier means that the Fermi level lies in the band, and its size is rough", "VASP supplied the band edges' small steps from the k-mesh to the true extrema, and the spin–orbit shift", "the two mixed elements' chemical potentials differ as the energies of formation of GaAs and GaSb do, or as nearly as the contact allows", "Ga₂AsSb is an ordered crystal, which stands for the alloy with equal parts", "a parent compound's calculated gap is 0.2 to 0.4 eV too narrow, so this crystal's is probably narrower than the real alloy's"], "caution": "Some of these results are doubtful; see the notes after them.", "electron_barrier_eV": 0.24, "hole_barrier_eV": 0.17, "hse06_band_gap_eV": 0.41, "interface_energy_J_per_m2": -0.09, "interface_energy_with_no_reservoir_J_per_m2": 0.14, "values_are": "means over the cells", "cells_without_a_result": 0, "barrier_standard_error_eV": 0.1, "barrier_standard_error_is": "from the 0.14 eV by which such a contact's cells usually scatter", "chemical_potentials_against_the_elements_eV": {"Ga": -0.2, "As": -0.63, "Sb": -0.2, "Pd": -0.18, "B": -0.55}, "cells": [{"contact_face": "(100)", "contact_strains_percent": [5.3, -5.2], "area_angstrom2": 74.0, "formula": "As18B22Ga39Pd73Sb22", "electron_barrier_eV": 0.25, "hole_barrier_eV": 0.16, "interface_energy_J_per_m2": 0.2, "rough_electron_barriers_at_the_semiconductors_upper_and_lower_faces_from_the_field_in_its_middle_eV": [0.19, 0.31], "k_mesh": [4, 4, 1], "largest_force_eV_per_angstrom": 0.071, "relaxation_settled": true, "thickest_mixed_layer_angstrom": 2.6, "contact_atoms": 95, "contact_atoms_over_3.6_angstrom_from_the_semiconductors": 61, "structure_from_the_learned_potential": {"lattice_angstrom": [[4.176, 5.905, 0.0], [-8.351, 5.905, 0.0], [0.985, -2.14, 43.745]], "species": ["Pd", "Pd", "Pd", "B", "Pd", "B", "B", "Pd", "Pd", "Pd", "Pd", "Ga", "Pd", "Pd", "B", "Pd", "Pd", "Pd", "Pd", "Pd", "Sb", "Pd", "Pd", "Sb", "Ga", "Sb", "Sb", "Ga", "As", "As", "As", "Ga", "Ga", "Ga", "Ga", "Ga", "Ga", "Sb", "Sb", "Sb", "As", "Ga", "As", "Ga", "As", "Ga", "Ga", "Sb", "Ga", "Sb", "Ga", "Sb", "As", "Ga", "As", "Ga", "As", "Ga", "Ga", "Sb", "Ga", "Sb", "Ga", "Sb", "As", "Ga", "As", "Ga", "As", "Ga", "Ga", "Sb", "Ga", "Sb", "Ga", "Sb", "As", "As", "As", "Ga", "Ga", "Ga", "Ga", "Ga", "Sb", "Ga", "Sb", "Sb", "As", "Ga", "As", "As", "Ga", "Ga", "Pd", "Ga", "Sb", "Ga", "Sb", "Sb", "Pd", "Pd", "Pd", "Ga", "Pd", "Pd", "Pd", "Pd", "B", "Pd", "Pd", "Pd", "Pd", "B", "B", "B", "Pd", "Pd", "Pd", "Pd", "Pd", "Pd", "Pd", "Pd", "B", "B", "Pd", "Pd", "Pd", "Pd", "B", "B", "Pd", "Pd", "Pd", "Pd", "Pd", "Pd", "Pd", "Pd", "B", "B", "Pd", "Pd", "Pd", "Pd", "B", "B", "Pd", "Pd", "Pd", "Pd", "Pd", "Pd", "Pd", "Pd", "B", "B", "Pd", "Pd", "Pd", "Pd", "B", "B", "Pd", "Pd", "Pd", "Pd", "Pd", "Pd", "Pd", "Pd", "B", "B"], "cartesian_positions_angstrom": [[0.312, 8.592, -16.257], [-3.891, 11.794, -16.281], [-0.565, 4.924, -15.98], [-6.336, 6.935, -15.927], [-4.553, 7.847, -15.688], [-0.992, 9.949, -15.414], [2.664, 6.987, -15.427], [-3.276, 5.279, -15.159], [2.482, 4.605, -15.057], [0.864, 2.489, -15.146], [-1.823, 7.515, -14.745], [-3.452, 9.756, -14.475], [-1.879, 2.985, -14.424], [-5.985, 5.69, -14.211], [-1.189, 5.471, -14.146], [0.759, 6.605, -14.126], [3.623, 6.648, -13.436], [-0.321, 9.397, -13.266], [0.088, 4.118, -13.015], [-4.393, 7.812, -12.835], [2.649, 4.294, -12.475], [-2.365, 5.422, -12.434], [-3.129, 10.618, -11.874], [-2.498, 2.216, -11.963], [-4.804, 5.472, -11.727], [-6.914, 7.434, -11.759], [-1.978, 7.991, -11.746], [-0.047, 5.929, -11.327], [-4.145, 10.319, -9.443], [-4.226, 4.584, -9.364], [0.03, 4.494, -9.297], [-2.126, 3.246, -9.431], [-6.275, 8.942, -9.442], [-2.068, 9.025, -9.271], [-4.19, 11.684, -7.351], [-4.194, 5.851, -7.258], [0.036, 5.831, -7.242], [2.102, 7.43, -7.394], [-6.295, 7.383, -7.325], [-2.066, 7.355, -7.282], [-4.176, 4.429, -5.22], [-2.088, 8.96, -5.22], [-4.176, 10.334, -5.22], [2.088, 3.055, -5.22], [0.0, 4.429, -5.22], [-2.088, 3.055, -5.22], [-4.176, 5.803, -3.132], [-2.088, 7.381, -3.132], [-4.176, 11.708, -3.132], [-6.264, 7.381, -3.132], [0.0, 5.803, -3.132], [2.088, 7.381, -3.132], [-4.176, 4.429, -1.044], [-2.088, 8.96, -1.044], [-4.176, 10.334, -1.044], [2.088, 3.055, -1.044], [0.0, 4.429, -1.044], [-2.088, 3.055, -1.044], [-4.176, 5.803, 1.044], [-2.088, 7.381, 1.044], [-4.176, 11.708, 1.044], [-6.264, 7.381, 1.044], [0.0, 5.803, 1.044], [2.088, 7.381, 1.044], [-4.176, 4.429, 3.132], [-2.088, 8.96, 3.132], [-4.176, 10.334, 3.132], [2.088, 3.055, 3.132], [0.0, 4.429, 3.132], [-2.088, 3.055, 3.132], [-4.176, 5.803, 5.22], [-2.088, 7.381, 5.22], [-4.176, 11.708, 5.22], [-6.264, 7.381, 5.22], [0.0, 5.803, 5.22], [2.088, 7.381, 5.22], [-4.168, 4.432, 7.271], [0.007, 4.413, 7.28], [-4.196, 10.322, 7.315], [-2.087, 8.983, 7.291], [-2.078, 3.035, 7.342], [-6.278, 8.93, 7.34], [-4.162, 5.882, 9.276], [0.033, 5.77, 9.35], [-2.033, 7.367, 9.34], [-4.234, 11.689, 9.411], [-6.317, 7.35, 9.461], [2.078, 7.399, 9.486], [-4.105, 4.521, 11.302], [-2.041, 9.106, 11.261], [0.02, 4.568, 11.504], [-4.248, 10.222, 11.458], [-2.029, 3.158, 11.554], [1.959, 3.011, 11.579], [-0.27, 6.247, 13.275], [-3.845, 5.479, 13.594], [-1.792, 8.462, 13.797], [-4.103, 10.217, 13.957], [1.978, 7.544, 13.97], [-6.702, 7.739, 14.073], [-1.846, 4.232, 14.402], [-4.114, 7.634, 14.737], [-5.98, 5.299, 14.753], [0.44, 4.874, 15.156], [3.886, 6.223, 15.422], [-4.146, 3.225, 15.562], [-1.506, 6.751, 15.777], [2.533, 3.766, 15.756], [-2.21, 4.734, 16.384], [-0.06, 2.789, 16.445], [-2.998, 9.544, 16.474], [1.309, 6.71, 16.464], [-3.946, 5.75, 16.789], [-4.427, 10.906, 17.302], [-0.324, 7.886, 17.346], [-6.739, 8.332, 17.511], [-6.705, 6.206, 17.537], [-0.633, 5.123, 17.757], [-4.777, 8.093, 17.854], [-2.514, 3.21, 17.749], [3.269, 6.836, 18.466], [-0.956, 9.768, 18.432], [2.005, 4.5, 18.319], [-2.174, 7.402, 18.406], [-4.622, 6.145, 18.793], [-0.562, 3.219, 18.824], [-3.709, 10.188, 19.235], [0.457, 7.163, 19.251], [-7.147, 8.113, 19.622], [-2.91, 5.12, 19.659], [2.052, 5.901, 20.063], [-2.148, 8.862, 20.034], [-5.903, 5.71, 20.409], [-1.742, 2.683, 20.498], [-4.144, 7.681, 20.45], [-0.028, 4.703, 20.392], [3.964, 6.28, 21.166], [-0.235, 9.248, 21.144], [2.605, 4.014, 21.205], [-1.554, 6.958, 21.239], [-6.109, 7.594, 21.59], [-2.017, 4.608, 21.577], [-2.85, 9.563, 21.967], [1.291, 6.549, 21.98], [0.477, 2.747, 22.392], [-3.746, 5.685, 22.4], [-4.501, 10.751, 22.782], [-0.301, 7.859, 22.783], [-6.484, 6.088, 23.12], [-2.412, 3.112, 23.144], [-4.875, 8.186, 23.22], [-0.728, 5.148, 23.194], [3.39, 6.761, 23.899], [-0.835, 9.696, 24.009], [1.932, 4.567, 23.951], [-2.244, 7.448, 23.914], [-4.494, 6.277, 24.306], [-0.426, 3.266, 24.308], [-3.682, 10.176, 24.7], [0.403, 7.166, 24.723], [-7.041, 8.067, 25.092], [-2.842, 5.116, 25.19], [2.125, 6.083, 25.486], [-2.133, 8.806, 25.517], [-5.835, 5.706, 25.913], [-1.709, 2.599, 25.873], [-4.146, 7.718, 25.933], [-0.128, 4.738, 25.917], [3.98, 6.261, 26.648], [-0.168, 9.274, 26.699], [2.55, 4.05, 26.664], [-1.525, 7.045, 26.864], [-6.13, 7.695, 26.989], [-1.919, 4.681, 27.102]]}, "structure_relaxed_in_r2scan": {"lattice_angstrom": [[4.176, 5.905, 0.0], [-8.351, 5.905, 0.0], [0.961, -2.147, 43.749]], "species": ["Pd", "Pd", "Pd", "B", "Pd", "B", "B", "Pd", "Pd", "Pd", "Pd", "Ga", "Pd", "Pd", "B", "Pd", "Pd", "Pd", "Pd", "Pd", "Sb", "Pd", "Pd", "Sb", "Ga", "Sb", "Sb", "Ga", "As", "As", "As", "Ga", "Ga", "Ga", "Ga", "Ga", "Ga", "Sb", "Sb", "Sb", "As", "Ga", "As", "Ga", "As", "Ga", "Ga", "Sb", "Ga", "Sb", "Ga", "Sb", "As", "Ga", "As", "Ga", "As", "Ga", "Ga", "Sb", "Ga", "Sb", "Ga", "Sb", "As", "Ga", "As", "Ga", "As", "Ga", "Ga", "Sb", "Ga", "Sb", "Ga", "Sb", "As", "As", "As", "Ga", "Ga", "Ga", "Ga", "Ga", "Sb", "Ga", "Sb", "Sb", "As", "Ga", "As", "As", "Ga", "Ga", "Pd", "Ga", "Sb", "Ga", "Sb", "Sb", "Pd", "Pd", "Pd", "Ga", "Pd", "Pd", "Pd", "Pd", "B", "Pd", "Pd", "Pd", "Pd", "B", "B", "B", "Pd", "Pd", "Pd", "Pd", "Pd", "Pd", "Pd", "Pd", "B", "B", "Pd", "Pd", "Pd", "Pd", "B", "B", "Pd", "Pd", "Pd", "Pd", "Pd", "Pd", "Pd", "Pd", "B", "B", "Pd", "Pd", "Pd", "Pd", "B", "B", "Pd", "Pd", "Pd", "Pd", "Pd", "Pd", "Pd", "Pd", "B", "B", "Pd", "Pd", "Pd", "Pd", "B", "B", "Pd", "Pd", "Pd", "Pd", "Pd", "Pd", "Pd", "Pd", "B", "B"], "cartesian_positions_angstrom": [[0.334, 8.64, -16.26], [-3.876, 11.8, -16.3], [-0.563, 4.917, -15.996], [-6.325, 6.944, -15.914], [-4.538, 7.879, -15.777], [-1.027, 9.945, -15.426], [2.659, 7.045, -15.429], [-3.27, 5.292, -15.156], [2.506, 4.59, -15.131], [0.854, 2.493, -15.14], [-1.83, 7.529, -14.786], [-3.424, 9.744, -14.514], [-1.861, 3.007, -14.372], [-5.968, 5.692, -14.217], [-1.18, 5.512, -14.165], [0.778, 6.627, -14.214], [3.622, 6.639, -13.438], [-0.344, 9.377, -13.27], [0.126, 4.187, -13.033], [-4.335, 7.728, -12.899], [2.69, 4.24, -12.568], [-2.352, 5.366, -12.451], [-3.113, 10.589, -11.923], [-2.55, 2.186, -11.944], [-4.774, 5.442, -11.699], [-6.887, 7.44, -11.762], [-1.962, 7.96, -11.718], [-0.055, 5.908, -11.298], [-4.167, 10.331, -9.445], [-4.252, 4.553, -9.335], [0.03, 4.493, -9.258], [-2.129, 3.246, -9.452], [-6.282, 8.935, -9.43], [-2.107, 9.019, -9.253], [-4.209, 11.672, -7.342], [-4.206, 5.84, -7.245], [0.038, 5.843, -7.218], [2.102, 7.44, -7.396], [-6.307, 7.374, -7.32], [-2.079, 7.345, -7.27], [-4.176, 4.429, -5.22], [-2.088, 8.96, -5.22], [-4.176, 10.334, -5.22], [2.088, 3.055, -5.22], [0.0, 4.429, -5.22], [-2.088, 3.055, -5.22], [-4.176, 5.803, -3.132], [-2.088, 7.381, -3.132], [-4.176, 11.708, -3.132], [-6.264, 7.381, -3.132], [0.0, 5.803, -3.132], [2.088, 7.381, -3.132], [-4.176, 4.429, -1.044], [-2.088, 8.96, -1.044], [-4.176, 10.334, -1.044], [2.088, 3.055, -1.044], [0.0, 4.429, -1.044], [-2.088, 3.055, -1.044], [-4.176, 5.803, 1.044], [-2.088, 7.381, 1.044], [-4.176, 11.708, 1.044], [-6.264, 7.381, 1.044], [0.0, 5.803, 1.044], [2.088, 7.381, 1.044], [-4.176, 4.429, 3.132], [-2.088, 8.96, 3.132], [-4.176, 10.334, 3.132], [2.088, 3.055, 3.132], [0.0, 4.429, 3.132], [-2.088, 3.055, 3.132], [-4.176, 5.803, 5.22], [-2.088, 7.381, 5.22], [-4.176, 11.708, 5.22], [-6.264, 7.381, 5.22], [0.0, 5.803, 5.22], [2.088, 7.381, 5.22], [-4.162, 4.434, 7.271], [0.011, 4.41, 7.281], [-4.195, 10.318, 7.315], [-2.085, 8.985, 7.29], [-2.078, 3.036, 7.341], [-6.278, 8.922, 7.346], [-4.152, 5.884, 9.268], [0.043, 5.77, 9.346], [-2.019, 7.372, 9.34], [-4.222, 11.664, 9.41], [-6.315, 7.338, 9.462], [2.096, 7.385, 9.473], [-4.081, 4.506, 11.279], [-2.021, 9.085, 11.28], [0.018, 4.556, 11.496], [-4.247, 10.191, 11.456], [-2.022, 3.125, 11.558], [1.953, 2.977, 11.594], [-0.276, 6.266, 13.242], [-3.891, 5.502, 13.553], [-1.782, 8.482, 13.846], [-4.074, 10.222, 13.968], [1.991, 7.567, 13.969], [-6.705, 7.755, 14.074], [-1.889, 4.261, 14.436], [-4.117, 7.631, 14.751], [-5.962, 5.338, 14.789], [0.43, 4.886, 15.119], [3.904, 6.228, 15.431], [-4.177, 3.267, 15.632], [-1.514, 6.771, 15.801], [2.523, 3.787, 15.764], [-2.216, 4.721, 16.423], [-0.072, 2.821, 16.432], [-3.0, 9.569, 16.495], [1.312, 6.718, 16.437], [-3.933, 5.767, 16.827], [-4.431, 10.898, 17.314], [-0.33, 7.86, 17.364], [-6.748, 8.314, 17.481], [-6.668, 6.2, 17.562], [-0.647, 5.161, 17.777], [-4.784, 8.116, 17.832], [-2.48, 3.172, 17.766], [3.299, 6.822, 18.444], [-0.914, 9.758, 18.448], [1.98, 4.514, 18.342], [-2.191, 7.434, 18.427], [-4.6, 6.179, 18.817], [-0.523, 3.268, 18.828], [-3.706, 10.196, 19.244], [0.458, 7.179, 19.277], [-7.132, 8.118, 19.602], [-2.903, 5.124, 19.64], [2.087, 5.954, 20.056], [-2.116, 8.898, 20.044], [-5.889, 5.697, 20.407], [-1.715, 2.681, 20.478], [-4.191, 7.722, 20.439], [-0.055, 4.724, 20.413], [3.98, 6.283, 21.172], [-0.217, 9.249, 21.166], [2.569, 4.055, 21.195], [-1.591, 6.99, 21.231], [-6.132, 7.554, 21.584], [-2.042, 4.594, 21.574], [-2.845, 9.561, 21.982], [1.283, 6.569, 21.981], [0.481, 2.742, 22.366], [-3.747, 5.702, 22.372], [-4.501, 10.745, 22.776], [-0.328, 7.852, 22.79], [-6.48, 6.079, 23.134], [-2.386, 3.1, 23.137], [-4.883, 8.182, 23.186], [-0.735, 5.159, 23.17], [3.392, 6.757, 23.911], [-0.818, 9.696, 24.003], [1.937, 4.566, 23.919], [-2.23, 7.46, 23.92], [-4.492, 6.27, 24.289], [-0.432, 3.279, 24.282], [-3.695, 10.178, 24.701], [0.436, 7.167, 24.719], [-7.055, 8.086, 25.074], [-2.838, 5.118, 25.136], [2.127, 6.036, 25.494], [-2.142, 8.835, 25.512], [-5.837, 5.708, 25.913], [-1.704, 2.624, 25.875], [-4.176, 7.749, 25.885], [-0.125, 4.754, 25.887], [3.971, 6.272, 26.647], [-0.16, 9.284, 26.694], [2.527, 4.074, 26.65], [-1.52, 7.047, 26.809], [-6.158, 7.691, 26.97], [-1.947, 4.63, 27.05]]}}, {"contact_face": "(001)", "contact_strains_percent": [-5.2, -6.8], "area_angstrom2": 74.0, "formula": "As18B16Ga39Pd63Sb21", "electron_barrier_eV": 0.23, "hole_barrier_eV": 0.18, "interface_energy_J_per_m2": -0.37, "k_mesh": [4, 4, 1], "largest_force_eV_per_angstrom": 0.053, "relaxation_settled": true, "thickest_mixed_layer_angstrom": 2.4, "contact_atoms": 79, "contact_atoms_over_3.6_angstrom_from_the_semiconductors": 36, "structure_from_the_learned_potential": {"lattice_angstrom": [[4.176, 5.905, 0.0], [-8.351, 5.905, 0.0], [2.083, -3.737, 40.584]], "species": ["Pd", "Pd", "Pd", "Pd", "Pd", "Pd", "B", "B", "B", "B", "Pd", "Pd", "Pd", "Pd", "Pd", "Ga", "Pd", "Pd", "Ga", "Ga", "Pd", "Pd", "Pd", "Sb", "Pd", "Pd", "Sb", "Pd", "Sb", "As", "As", "As", "Ga", "Ga", "Ga", "Ga", "Ga", "Ga", "Sb", "Sb", "Sb", "As", "Ga", "As", "Ga", "As", "Ga", "Ga", "Sb", "Ga", "Sb", "Ga", "Sb", "As", "Ga", "As", "Ga", "As", "Ga", "Ga", "Sb", "Ga", "Sb", "Ga", "Sb", "As", "Ga", "As", "Ga", "As", "Ga", "Ga", "Sb", "Ga", "Sb", "Ga", "Sb", "As", "As", "As", "Ga", "Ga", "Ga", "Ga", "Ga", "Ga", "Sb", "Sb", "Sb", "Ga", "As", "Ga", "Ga", "As", "As", "Sb", "Pd", "Pd", "Sb", "Pd", "Pd", "Sb", "Ga", "Pd", "Pd", "Pd", "Pd", "Ga", "Ga", "Pd", "Pd", "Pd", "Pd", "Pd", "Pd", "B", "B", "B", "B", "Pd", "Pd", "Pd", "Pd", "Pd", "Pd", "Pd", "Pd", "Pd", "Pd", "Pd", "Pd", "B", "B", "B", "B", "Pd", "Pd", "Pd", "Pd", "Pd", "Pd", "Pd", "Pd", "Pd", "Pd", "Pd", "Pd", "B", "B", "B", "B", "Pd", "Pd", "Pd", "Pd", "Pd", "Pd"], "cartesian_positions_angstrom": [[3.179, 7.492, -16.156], [0.127, 4.004, -16.092], [-1.07, 10.278, -15.574], [-4.175, 6.82, -15.955], [0.348, 6.689, -15.928], [-3.883, 9.565, -15.639], [-3.278, 4.919, -15.661], [0.918, 1.585, -15.431], [-2.504, 8.008, -15.312], [1.777, 7.456, -14.618], [2.362, 5.448, -14.399], [-2.083, 6.192, -14.279], [-6.519, 8.736, -14.046], [-6.984, 5.94, -14.0], [-2.825, 3.544, -14.108], [-0.115, 4.528, -13.702], [-2.077, 8.911, -13.464], [-0.708, 1.975, -13.322], [-4.691, 4.922, -13.069], [-4.379, 9.925, -13.102], [-4.322, 7.319, -13.075], [0.294, 6.98, -13.106], [1.498, 4.592, -11.69], [-6.499, 7.546, -11.664], [-1.534, 4.413, -11.67], [-4.249, 11.72, -11.431], [-2.143, 7.05, -11.533], [-0.192, 9.037, -11.312], [2.002, 7.332, -11.204], [-4.155, 4.78, -9.441], [-4.116, 10.33, -9.433], [0.019, 4.504, -9.484], [-1.961, 9.077, -9.377], [-6.24, 9.036, -9.387], [-2.179, 3.309, -9.203], [-4.171, 11.669, -7.335], [0.001, 5.812, -7.338], [-4.194, 5.865, -7.223], [-2.068, 7.404, -7.338], [-6.298, 7.397, -7.334], [2.097, 7.379, -7.311], [-4.176, 4.429, -5.22], [-2.088, 8.96, -5.22], [-4.176, 10.334, -5.22], [2.088, 3.055, -5.22], [0.0, 4.429, -5.22], [-2.088, 3.055, -5.22], [-4.176, 5.803, -3.132], [-2.088, 7.381, -3.132], [-4.176, 11.708, -3.132], [-6.264, 7.381, -3.132], [0.0, 5.803, -3.132], [2.088, 7.381, -3.132], [-4.176, 4.429, -1.044], [-2.088, 8.96, -1.044], [-4.176, 10.334, -1.044], [2.088, 3.055, -1.044], [0.0, 4.429, -1.044], [-2.088, 3.055, -1.044], [-4.176, 5.803, 1.044], [-2.088, 7.381, 1.044], [-4.176, 11.708, 1.044], [-6.264, 7.381, 1.044], [0.0, 5.803, 1.044], [2.088, 7.381, 1.044], [-4.176, 4.429, 3.132], [-2.088, 8.96, 3.132], [-4.176, 10.334, 3.132], [2.088, 3.055, 3.132], [0.0, 4.429, 3.132], [-2.088, 3.055, 3.132], [-4.176, 5.803, 5.22], [-2.088, 7.381, 5.22], [-4.176, 11.708, 5.22], [-6.264, 7.381, 5.22], [0.0, 5.803, 5.22], [2.088, 7.381, 5.22], [-4.194, 10.315, 7.3], [0.005, 4.43, 7.302], [-4.155, 4.437, 7.303], [-2.08, 8.98, 7.298], [-2.076, 3.046, 7.324], [-6.279, 8.941, 7.316], [-0.0, 5.846, 9.355], [-4.238, 11.638, 9.414], [-4.132, 5.855, 9.364], [-6.304, 7.282, 9.366], [-2.06, 7.435, 9.399], [2.089, 7.385, 9.446], [-6.311, 8.974, 11.298], [0.057, 4.51, 11.426], [-2.071, 3.244, 11.389], [-2.003, 9.067, 11.47], [-4.14, 4.635, 11.51], [-4.195, 10.309, 11.533], [-1.201, 7.416, 13.488], [-5.68, 9.864, 13.59], [-2.872, 5.294, 13.637], [-6.608, 7.314, 13.718], [-0.033, 5.109, 13.85], [-5.604, 4.917, 13.741], [-1.675, 2.814, 14.04], [-3.38, 9.395, 14.312], [-4.128, 11.691, 15.172], [0.115, 8.927, 15.262], [0.61, 2.955, 15.507], [-2.633, 7.395, 15.659], [1.819, 5.191, 15.687], [-4.223, 5.495, 15.772], [-1.9, 4.518, 16.268], [-6.142, 6.818, 16.437], [-0.12, 6.526, 16.42], [-4.856, 9.162, 16.34], [-1.781, 1.668, 16.401], [-2.216, 10.013, 16.535], [1.761, 2.786, 17.438], [-2.025, 6.283, 17.467], [-3.371, 11.407, 17.575], [0.709, 8.364, 17.445], [0.392, 4.301, 17.96], [-3.834, 7.205, 18.133], [-4.019, 4.493, 18.097], [2.961, 5.253, 18.045], [-1.225, 8.139, 18.312], [0.239, 1.561, 18.26], [-1.877, 3.086, 18.802], [-6.038, 6.0, 19.148], [0.996, 6.723, 19.122], [-3.36, 9.711, 19.122], [-1.734, 5.648, 19.402], [-5.919, 8.76, 19.406], [-1.385, 9.982, 19.818], [2.75, 7.411, 20.102], [0.103, 4.899, 20.018], [-4.241, 7.823, 20.241], [0.258, 9.004, 20.626], [-4.088, 12.0, 20.736], [-2.26, 7.961, 20.969], [1.915, 4.944, 21.042], [-3.962, 5.871, 20.898], [0.028, 2.983, 20.843], [-1.947, 4.414, 22.06], [-6.084, 7.377, 21.846], [-0.231, 6.423, 21.596], [-4.343, 9.409, 21.802], [2.111, 7.488, 22.141], [-1.894, 10.482, 21.929], [-2.016, 6.418, 22.68], [2.042, 3.441, 22.591], [0.748, 8.951, 22.689], [-3.312, 11.78, 22.754], [-3.695, 7.268, 23.365], [0.415, 4.513, 23.404], [-4.07, 4.702, 23.781], [0.192, 1.868, 23.536], [-0.889, 8.098, 23.665], [3.183, 5.37, 23.654]]}, "structure_relaxed_in_r2scan": {"lattice_angstrom": [[4.176, 5.905, 0.0], [-8.351, 5.905, 0.0], [2.08, -3.705, 40.566]], "species": ["Pd", "Pd", "Pd", "Pd", "Pd", "Pd", "B", "B", "B", "B", "Pd", "Pd", "Pd", "Pd", "Pd", "Ga", "Pd", "Pd", "Ga", "Ga", "Pd", "Pd", "Pd", "Sb", "Pd", "Pd", "Sb", "Pd", "Sb", "As", "As", "As", "Ga", "Ga", "Ga", "Ga", "Ga", "Ga", "Sb", "Sb", "Sb", "As", "Ga", "As", "Ga", "As", "Ga", "Ga", "Sb", "Ga", "Sb", "Ga", "Sb", "As", "Ga", "As", "Ga", "As", "Ga", "Ga", "Sb", "Ga", "Sb", "Ga", "Sb", "As", "Ga", "As", "Ga", "As", "Ga", "Ga", "Sb", "Ga", "Sb", "Ga", "Sb", "As", "As", "As", "Ga", "Ga", "Ga", "Ga", "Ga", "Ga", "Sb", "Sb", "Sb", "Ga", "As", "Ga", "Ga", "As", "As", "Sb", "Pd", "Pd", "Sb", "Pd", "Pd", "Sb", "Ga", "Pd", "Pd", "Pd", "Pd", "Ga", "Ga", "Pd", "Pd", "Pd", "Pd", "Pd", "Pd", "B", "B", "B", "B", "Pd", "Pd", "Pd", "Pd", "Pd", "Pd", "Pd", "Pd", "Pd", "Pd", "Pd", "Pd", "B", "B", "B", "B", "Pd", "Pd", "Pd", "Pd", "Pd", "Pd", "Pd", "Pd", "Pd", "Pd", "Pd", "Pd", "B", "B", "B", "B", "Pd", "Pd", "Pd", "Pd", "Pd", "Pd"], "cartesian_positions_angstrom": [[3.158, 7.495, -16.154], [0.166, 3.97, -16.085], [-1.092, 10.286, -15.574], [-4.131, 6.807, -16.01], [0.36, 6.656, -15.931], [-3.888, 9.548, -15.616], [-3.301, 4.908, -15.654], [0.911, 1.591, -15.431], [-2.501, 8.022, -15.277], [1.777, 7.475, -14.624], [2.333, 5.452, -14.378], [-2.075, 6.185, -14.28], [-6.526, 8.73, -14.042], [-7.011, 5.941, -14.012], [-2.884, 3.559, -14.091], [-0.107, 4.517, -13.677], [-2.078, 8.901, -13.449], [-0.753, 1.986, -13.285], [-4.767, 4.934, -13.022], [-4.378, 9.941, -13.086], [-4.323, 7.316, -13.102], [0.297, 7.002, -13.124], [1.515, 4.581, -11.66], [-6.513, 7.554, -11.658], [-1.545, 4.389, -11.64], [-4.244, 11.718, -11.405], [-2.12, 7.026, -11.537], [-0.176, 9.047, -11.284], [1.97, 7.279, -11.17], [-4.138, 4.796, -9.433], [-4.103, 10.313, -9.411], [0.032, 4.49, -9.459], [-1.936, 9.094, -9.379], [-6.229, 9.03, -9.394], [-2.164, 3.342, -9.193], [-4.166, 11.669, -7.333], [0.005, 5.814, -7.33], [-4.188, 5.877, -7.201], [-2.064, 7.41, -7.346], [-6.296, 7.394, -7.331], [2.102, 7.381, -7.321], [-4.176, 4.429, -5.22], [-2.088, 8.96, -5.22], [-4.176, 10.334, -5.22], [2.088, 3.055, -5.22], [0.0, 4.429, -5.22], [-2.088, 3.055, -5.22], [-4.176, 5.803, -3.132], [-2.088, 7.381, -3.132], [-4.176, 11.708, -3.132], [-6.264, 7.381, -3.132], [0.0, 5.803, -3.132], [2.088, 7.381, -3.132], [-4.176, 4.429, -1.044], [-2.088, 8.96, -1.044], [-4.176, 10.334, -1.044], [2.088, 3.055, -1.044], [0.0, 4.429, -1.044], [-2.088, 3.055, -1.044], [-4.176, 5.803, 1.044], [-2.088, 7.381, 1.044], [-4.176, 11.708, 1.044], [-6.264, 7.381, 1.044], [0.0, 5.803, 1.044], [2.088, 7.381, 1.044], [-4.176, 4.429, 3.132], [-2.088, 8.96, 3.132], [-4.176, 10.334, 3.132], [2.088, 3.055, 3.132], [0.0, 4.429, 3.132], [-2.088, 3.055, 3.132], [-4.176, 5.803, 5.22], [-2.088, 7.381, 5.22], [-4.176, 11.708, 5.22], [-6.264, 7.381, 5.22], [0.0, 5.803, 5.22], [2.088, 7.381, 5.22], [-4.198, 10.318, 7.299], [-0.002, 4.435, 7.297], [-4.153, 4.44, 7.304], [-2.084, 8.988, 7.296], [-2.078, 3.045, 7.323], [-6.285, 8.944, 7.32], [-0.014, 5.841, 9.348], [-4.226, 11.649, 9.405], [-4.119, 5.846, 9.37], [-6.286, 7.287, 9.372], [-2.064, 7.452, 9.399], [2.086, 7.37, 9.426], [-6.308, 8.999, 11.295], [0.035, 4.513, 11.415], [-2.066, 3.192, 11.394], [-2.001, 9.069, 11.484], [-4.124, 4.616, 11.516], [-4.186, 10.332, 11.547], [-1.193, 7.452, 13.495], [-5.68, 9.837, 13.601], [-2.868, 5.338, 13.624], [-6.664, 7.339, 13.704], [-0.019, 5.133, 13.843], [-5.624, 4.942, 13.721], [-1.648, 2.847, 14.043], [-3.371, 9.346, 14.321], [-4.119, 11.661, 15.129], [0.145, 8.949, 15.269], [0.599, 2.985, 15.53], [-2.635, 7.394, 15.681], [1.845, 5.187, 15.708], [-4.228, 5.504, 15.764], [-1.902, 4.527, 16.282], [-6.152, 6.857, 16.405], [-0.103, 6.53, 16.382], [-4.833, 9.202, 16.386], [-1.758, 1.664, 16.403], [-2.19, 10.052, 16.516], [1.768, 2.836, 17.412], [-2.012, 6.278, 17.453], [-3.388, 11.439, 17.525], [0.711, 8.378, 17.422], [0.393, 4.313, 17.975], [-3.83, 7.2, 18.138], [-3.998, 4.497, 18.131], [2.978, 5.293, 18.116], [-1.235, 8.137, 18.27], [0.265, 1.585, 18.272], [-1.874, 3.074, 18.802], [-6.035, 5.99, 19.111], [0.953, 6.727, 19.134], [-3.345, 9.699, 19.076], [-1.716, 5.672, 19.409], [-5.908, 8.758, 19.396], [-1.407, 9.99, 19.841], [2.805, 7.346, 20.012], [0.08, 4.882, 20.051], [-4.271, 7.803, 20.259], [0.225, 8.992, 20.62], [-4.061, 11.974, 20.75], [-2.281, 7.964, 20.96], [1.895, 4.955, 21.059], [-3.964, 5.861, 20.899], [0.059, 2.955, 20.853], [-1.953, 4.384, 21.996], [-6.072, 7.361, 21.831], [-0.247, 6.429, 21.635], [-4.361, 9.418, 21.782], [2.137, 7.497, 22.082], [-1.886, 10.471, 21.928], [-2.058, 6.371, 22.679], [2.012, 3.418, 22.572], [0.725, 8.909, 22.672], [-3.32, 11.726, 22.791], [-3.697, 7.274, 23.379], [0.4, 4.495, 23.422], [-4.04, 4.683, 23.77], [0.217, 1.822, 23.544], [-0.938, 8.118, 23.662], [3.128, 5.364, 23.656]]}}], "notes_on_the_results": {"notes": ["at electron barriers under 0.19 eV the Fermi level is inside r²SCAN's own conduction band, whose electrons may hold the barrier up", "in all of its cells the two crystals have mixed, so the interface isn't abrupt: the barrier there is that of the mixed layer found, and not of the contact's own crystal and face, and the interface energy includes the heat of that reaction, as far as this thin cell and short search let it go", "the search could add or remove atoms at the chemical potentials given, as if from a reservoir, and the interface energy includes what that gained; had the two crystals been their only source, with pure elements left over or the alloy's proportions shifted, the same cells would give 0.14 J/m², or less if those elements reacted in turn"]}, "run_times": ["structure search with the learned potential PET-MAD, 2 runs (157 to 174 atoms): 1,111 to 1,424 s each on 16 vCPUs (AMD EPYC).", "r²SCAN relaxation in our DFT code, 2 runs (157 to 174 atoms): 187 to 381 s each on 16 vCPUs (AMD EPYC).", "r²SCAN single point in our DFT code (174 atoms): 636 s on 60 vCPUs (AMD EPYC).", "r²SCAN single point in our DFT code (157 atoms): 300 s on 60 vCPUs (AMD EPYC)."]}